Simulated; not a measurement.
{"formula": "GdB6", "space_group": "Pm-3m", "property": "relaxed structure and ground state", "method": {"name": "optB88-vdW", "program": "VASP 6.6.1", "in_general": "The crystal is relaxed with density functional theory in VASP, a plane-wave PAW code, using optB88-vdW, a nonlocal van der Waals functional, with spin. DFT starts from a learned potential's guess (PET-MAD or PET-OMat) where that lies near the starting structure, and from the starting structure too where the guess goes far. A few collinear magnetic orders are tried wherever a moment survives, and the relaxation keeps the starting symmetry unless such an order lowers it. All this is at 0 K, for perfectly ordered crystals, without zero-point energy, spin–orbit coupling or a Hubbard U. VASP gives the energies, forces and stresses, and our own optimiser moves the atoms and the cell, with the stress corrected for the finite cutoff."}, "caution": "Some of these results are doubtful; see the notes after them.", "structure": {"cell": {"a": 4.111}, "sites": [["Gd", "1a", 0, 0, 0], ["B", "6f", 0.1988, 0.5, 0.5]], "relaxed_in": "optB88-vdW", "starting_structure": "a measured one from the Crystallography Open Database", "before_relaxation": {"space_group": "Pm-3m", "cell": {"a": 4.112}, "sites": [["Gd", "1a", 0, 0, 0], ["B", "6f", 0.207, 0.5, 0.5]]}}, "values": {"volume_Å3_per_atom": 9.92, "density_g_per_cm3": 5.31, "formation_energy_eV_per_atom": -0.483, "band_gap_eV": 0.0, "magnetic_order": "antiferromagnetic", "net_spin_moment_μB_per_formula_unit": 0.0, "largest_atomic_spin_moment_μB": 6.75}, "measured": ["Measured at an unlisted temperature: a = 4.112 Å (Comptes Rendus Hebdomadaires des Seances de l'Academie des Sciences 234, 2621, 1952; COD 1009053). The relaxed volume is 0.1% smaller. In the measured cell, the relaxed fractional coordinates put every atom within 0.04 Å of its measured place."], "notes_on_the_results": {"notes": ["Relaxed GdB₆: space group Pm-3m, 7 atoms in the primitive cell, 9.92 Å³ per atom, 5.31 g/cm³", "Neighbours: Gd has 24 B at 3.02 Å. B has 5 B (1 at 1.63 and 4 at 1.75 Å) and 4 Gd at 3.02 Å.", "Formation energy: −0.483 eV per atom, from hcp Gd (space group P6_3/mmc, antiferromagnetic in optB88-vdW, unlike the real metal) and α-rhombohedral B (space group R-3m).", "Magnetism: undecided, since the lowest states are too close to rank with confidence. One has a net moment of 6.7 μB per formula unit, and the results here are for another, which is antiferromagnetic, with no net moment. Spins are opposed in 2/3 of the Gd–Gd pairs at 4.11 Å and in 2/3 at 5.81 Å. The spins form alternating (110) layers, 2.9 Å apart. The moments within atomic spheres, whose radii are about 0.4 of each atom's shortest bond and so grow with it, are Gd ±6.75 μB.", "This is the lowest state found from four collinear starts. On the structure relaxed from parallel spins, rougher runs with fewer k-points give the states these energies in meV per Gd, by the share of Gd–Gd pairs that are opposed: this order (2/3 at 4.11 Å), −3.3; parallel, 0; all at 4.11 Å, +3.8; 1/3 at 4.11 Å, +11.4. With the full k-points, and relaxed only where that promised a gain, this state lies 5.1 meV per Gd below parallel spins. This order promised next to none, so its structure is the one to which the parallel start relaxed.", "Band gap (optB88-vdW): none, so it is a metal. Its electrons could fill whole bands, but these overlap the next by at least 1.74 eV. The density of states at the Fermi level, averaged over about 0.1 eV, is 0.28 per eV per atom."]}, "run_times": {"this_calculation": ["VASP, optB88-vdW single point, 9 runs (spin-polarised): from 16 s (7 atoms, 5×5×5 k-mesh, light settings) to 3.9 min (14 atoms, 432 k-points) on 16 vCPUs, summing to 10 min.", "The learned potential PET-OMat, finite-difference Hessian to precondition DFT's relaxation (7 atoms): 12 s on 4 vCPUs (AMD EPYC).", "VASP, optB88-vdW relaxation (7 atoms, 7×7×7 k-mesh, spin-polarised, 3 steps): 93 s on 16 vCPUs (AMD EPYC).", "VASP, optB88-vdW single point with band energies (14 atoms, 432 k-points, bands at 108 k-points, spin-polarised): 2.8 min on 16 vCPUs (AMD EPYC).", "Together these used 3.8 vCPU-hours."]}}